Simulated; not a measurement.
{"material": "amorphous SiO₂/largely crystalline HfO₂ with an oxide layer of 50% La and 50% Mg", "family": "dipole layers between amorphous silica and largely crystalline hafnia", "design": {"dopant": "La", "codopant": "Mg", "share": 50}, "added_cations_1e14_per_cm2": {"La": 3.63, "Mg": 3.63}, "method": "Learned potentials made this structure. NEP89 quenched the two films, and PET-MAD relaxed them, and then, with every mass set to 25 u, melted the middle of the stack at 5000 K, held it at 3200 K for 4.5 ps, cooled it to 1400 K in 9 ps and then to 100 K, and relaxed it. r²SCAN at 500 eV (PAW, Γ point, dipole correction) then relaxed it for up to 12 steps, towards 0.12 eV/Å. Atoms tagged 0 stayed where the potentials put them, and those tagged 2 moved as one body. The undoped stacks' and crystalline oxides' values were calculated beforehand in the DFT code, with the same PAW files. A threshold shift is the vacuum step of a blank, which is the same stack with a layer of HfO₂, less this stack's.", "check_against_measurements": "This method missed its check: for six elements, differences between mean shifts were 0.32 V off, where 0.25 was allowed and predicting no change gives 0.44. That supports a large change's direction, and not its size. The other quantities are unchecked.", "limits": "There is no silicon channel, gate metal or fixed charge, and the layer was put at the interface by hand. The potentials have no explicit long-range electrostatics. PET-MAD's energies favour large dipoles more than r²SCAN's do, so it probably exaggerates differences between layers. The slab's free faces can set its gap. The melt's height is fixed by an assumed volume for each oxide, which the added thickness mostly repeats.", "note": "This is one small glass. Its step scatters from glass to glass by 0.6 to 1.2 V, depending on the layer, so only the mean of many is a prediction. A state's shares are as the DFT code divides it among the atoms, and another division would give other shares.", "zero_of_the_shifts": "The blank only adds HfO₂ to HfO₂, which should shift nothing, yet its vacuum step lies 0.26 ± 0.05 V from that of the stack with no layer, for an unknown cause. So the zero of these shifts is unsure by about that much, and those from the blank were mostly more negative than the measured ones.", "threshold_shift_of_all_cells_V": {"mean": -0.512, "standard_error": 0.077, "cells": 128, "mean_from_the_stack_with_no_layer": -0.247}, "r2SCAN": {"vacuum_step_hafnia_less_silica_eV": -1.502, "slab_gap_eV": 4.247, "highest_filled_state_shares": {"O": 0.94, "Si": 0.03, "Hf": 0.0, "La": 0.02, "Mg": 0.0}, "lowest_empty_state_shares": {"O": 0.4, "Si": 0.0, "Hf": 0.6, "La": 0.01, "Mg": 0.0}, "threshold_shift_V": -0.323, "largest_force_left_eV_per_angstrom": 0.043, "dopants": {"La": {"effective_coordination_number": 5.17, "oxygen_bond_angstrom": 2.397, "share_of_its_oxygens_on_Si": 0.53, "share_of_its_oxygens_on_Hf": 0.63}, "Mg": {"effective_coordination_number": 3.81, "oxygen_bond_angstrom": 1.987, "share_of_its_oxygens_on_Si": 0.67, "share_of_its_oxygens_on_Hf": 0.42}}, "Si_O_Si_bridges": 39, "oxygens_on_one_Si": 18, "O_O_bonds": 0}, "structure_from_the_learned_potentials": {"cell_angstrom": [10.5, 10.5, 28.0], "elements": "O Si O O O O O O Si Si O O O Si O O O Si O O Si O O O Si Si O Si Si Si Si O O O O O O Si Si O Si O Si O O O O O Si Si O O O Si O O O Si O O Si O Si O O Si Si O O O O O Hf O O O Hf O O O O O O O O O Hf O Hf O O O O O O O Hf O O O O O Hf O Hf O O O Hf O Hf Hf Hf O O O Hf O Hf Hf O O O Hf Hf O Hf O Hf O O Hf O O O Hf O Hf Hf Hf O Hf O O O La O Mg O La O O La La O O O O Mg Mg O Mg", "tags": "110000110001111101010001101100011000100010010101110001001001010101101000212111222211222212122122111221111212222212121111211221222122111112122111111111111111111111", "positions_angstrom": [[9.74, 3.997, 12.198], [0.679, 1.256, 9.14], [7.84, 9.416, 5.541], [8.157, 5.403, 7.331], [1.144, 0.239, 5.788], [3.814, 4.537, 5.529], [6.074, 8.895, 10.24], [6.814, 0.854, 9.546], [5.002, 1.686, 6.064], [2.759, 5.348, 6.491], [5.724, 2.92, 5.318], [3.538, 0.139, 12.111], [4.259, 0.27, 9.593], [3.158, 0.79, 10.688], [6.342, 0.659, 14.0], [3.521, 7.273, 11.588], [7.448, 3.324, 8.839], [10.331, 3.923, 10.695], [1.737, 1.59, 7.91], [4.09, 3.38, 14.384], [8.158, 5.497, 5.703], [0.932, 2.723, 5.59], [3.029, 6.828, 5.91], [9.39, 4.861, 9.722], [9.927, 8.44, 11.85], [9.995, 9.21, 8.594], [9.844, 8.648, 10.148], [6.688, 10.124, 15.131], [6.322, 9.556, 6.107], [4.019, 7.942, 6.525], [8.679, 4.283, 8.381], [5.304, 5.888, 9.89], [0.019, 2.457, 10.021], [1.177, 5.092, 6.39], [6.14, 9.698, 7.725], [0.122, 8.522, 5.545], [1.885, 4.205, 13.104], [4.744, 5.787, 8.387], [5.435, 4.437, 5.772], [9.903, 0.354, 8.643], [4.677, 6.191, 11.418], [5.652, 0.36, 5.447], [0.051, 3.935, 6.168], [3.994, 4.72, 11.758], [9.838, 3.474, 7.563], [5.399, 2.839, 10.294], [8.956, 8.503, 7.581], [1.66, 0.425, 10.162], [2.468, 3.612, 14.533], [6.208, 2.292, 9.04], [4.578, 7.365, 7.962], [5.369, 8.294, 5.694], [9.338, 4.465, 5.214], [4.481, 7.932, 15.524], [8.583, 6.984, 5.303], [2.973, 9.179, 6.435], [6.579, 0.048, 16.718], [1.333, 9.26, 6.392], [5.412, 1.902, 7.609], [1.37, 4.541, 10.698], [9.041, 8.372, 5.959], [0.076, 9.691, 12.702], [1.845, 1.586, 6.29], [3.111, 8.757, 15.259], [5.596, 4.886, 7.334], [2.579, 3.955, 11.596], [5.794, 10.098, 9.281], [3.397, 1.702, 5.881], [0.471, 7.232, 12.247], [3.217, 5.222, 8.074], [0.969, 8.95, 7.948], [6.674, 5.241, 5.074], [6.57, 7.598, 22.5], [6.687, 2.262, 18.397], [0.026, 5.86, 22.874], [2.233, 4.69, 15.71], [8.116, 9.179, 17.448], [6.697, 9.348, 18.953], [2.468, 9.356, 22.921], [5.273, 9.347, 22.87], [2.787, 4.1, 21.097], [0.067, 4.112, 20.91], [6.752, 5.67, 19.109], [9.371, 9.265, 19.172], [2.469, 5.85, 22.915], [8.042, 0.602, 21.109], [6.568, 0.599, 22.497], [7.714, 9.352, 22.926], [8.355, 2.535, 17.2], [0.073, 0.603, 20.913], [4.35, 6.348, 15.185], [0.018, 2.363, 22.864], [2.792, 0.601, 21.106], [7.054, 6.164, 15.006], [5.323, 7.593, 20.912], [8.045, 7.606, 21.116], [0.214, 7.668, 18.785], [1.355, 0.195, 16.954], [8.927, 2.264, 15.231], [5.316, 4.098, 20.904], [2.462, 2.355, 22.916], [4.111, 9.364, 19.268], [5.457, 0.52, 18.703], [1.294, 2.209, 18.824], [5.674, 4.053, 18.787], [0.075, 7.617, 20.921], [9.85, 5.894, 19.283], [8.039, 4.107, 21.104], [3.907, 5.85, 21.387], [7.71, 2.352, 22.915], [9.157, 5.856, 21.4], [1.319, 4.104, 22.493], [0.194, 4.021, 18.885], [5.322, 0.594, 20.909], [6.688, 3.704, 13.74], [5.272, 5.843, 22.866], [5.788, 7.415, 18.842], [1.941, 4.666, 18.282], [8.539, 5.905, 16.38], [5.715, 4.667, 15.183], [5.268, 2.351, 22.862], [7.151, 7.423, 17.286], [1.406, 9.398, 19.111], [1.325, 7.606, 22.504], [1.319, 0.604, 22.498], [4.192, 5.939, 19.099], [3.908, 9.351, 21.392], [7.714, 5.849, 22.924], [9.152, 2.356, 21.39], [5.755, 8.696, 14.816], [0.024, 9.364, 22.884], [3.903, 2.352, 21.386], [9.256, 0.585, 17.258], [4.283, 2.363, 19.236], [9.623, 7.646, 17.061], [2.81, 9.321, 17.632], [7.124, 4.194, 16.63], [6.565, 4.1, 22.492], [0.201, 0.542, 18.749], [9.161, 9.356, 21.404], [2.793, 7.603, 21.108], [3.115, 5.817, 17.242], [9.317, 2.374, 19.174], [4.05, 0.432, 17.273], [2.949, 2.413, 11.225], [10.356, 0.546, 15.001], [1.7, 2.234, 14.917], [7.124, 7.53, 10.842], [1.877, 7.394, 17.604], [2.427, 8.742, 12.819], [9.532, 5.404, 14.72], [6.018, 6.598, 12.224], [2.834, 2.378, 17.199], [5.402, 2.198, 12.534], [9.551, 4.186, 17.24], [4.469, 7.838, 17.183], [4.594, 4.281, 17.052], [8.403, 8.003, 12.24], [8.642, 3.749, 13.916], [0.199, 5.528, 13.148], [8.192, 9.445, 15.198], [7.102, 7.529, 13.664]]}, "structure_after_r2SCAN": {"cell_angstrom": [10.5, 10.5, 28.0], "elements": "O Si O O O O O O Si Si O O O Si O O O Si O O Si O O O Si Si O Si Si Si Si O O O O O O Si Si O Si O Si O O O O O Si Si O O O Si O O O Si O O Si O Si O O Si Si O O O O O Hf O O O Hf O O O O O O O O O Hf O Hf O O O O O O O Hf O O O O O Hf O Hf O O O Hf O Hf Hf Hf O O O Hf O Hf Hf O O O Hf Hf O Hf O Hf O O Hf O O O Hf O Hf Hf Hf O Hf O O O La O Mg O La O O La La O O O O Mg Mg O Mg", "tags": "110000110001111101010001101100011000100010010101110001001001010101101000212111222211222212122122111221111212222212121111211221222122111112122111111111111111111111", "positions_angstrom": [[9.819, 3.908, 12.073], [0.687, 1.222, 9.116], [7.84, 9.416, 5.541], [8.157, 5.403, 7.331], [1.144, 0.239, 5.788], [3.814, 4.537, 5.529], [6.15, 8.887, 10.252], [6.759, 0.864, 9.6], [5.002, 1.686, 6.064], [2.759, 5.348, 6.491], [5.724, 2.92, 5.318], [3.501, 0.052, 11.986], [4.25, 0.173, 9.507], [3.115, 0.687, 10.56], [6.438, 0.138, 13.656], [3.646, 7.174, 11.437], [7.448, 3.324, 8.839], [10.398, 3.912, 10.582], [1.737, 1.59, 7.91], [4.156, 2.899, 14.006], [8.158, 5.497, 5.703], [0.932, 2.723, 5.59], [3.029, 6.828, 5.91], [9.416, 4.876, 9.687], [9.975, 8.153, 11.702], [9.995, 9.21, 8.594], [9.897, 8.537, 10.074], [6.754, 9.602, 14.786], [6.322, 9.556, 6.107], [4.019, 7.942, 6.525], [8.679, 4.283, 8.381], [5.424, 5.866, 9.836], [0.039, 2.422, 9.973], [1.177, 5.092, 6.39], [6.14, 9.698, 7.725], [0.122, 8.522, 5.545], [1.921, 3.898, 12.867], [4.744, 5.787, 8.387], [5.435, 4.437, 5.772], [9.903, 0.354, 8.643], [4.752, 6.036, 11.363], [5.652, 0.36, 5.447], [0.051, 3.935, 6.168], [3.993, 4.622, 11.607], [9.838, 3.474, 7.563], [5.353, 2.877, 10.198], [8.956, 8.503, 7.581], [1.616, 0.289, 10.092], [2.543, 3.136, 14.178], [6.2, 2.304, 9.003], [4.578, 7.365, 7.962], [5.369, 8.294, 5.694], [9.338, 4.465, 5.214], [4.548, 7.364, 15.144], [8.583, 6.984, 5.303], [2.973, 9.179, 6.435], [6.732, -0.397, 16.351], [1.333, 9.26, 6.392], [5.412, 1.902, 7.609], [1.437, 4.501, 10.506], [9.041, 8.372, 5.959], [0.078, 9.42, 12.556], [1.845, 1.586, 6.29], [3.179, 8.217, 14.932], [5.596, 4.886, 7.334], [2.629, 3.823, 11.364], [5.805, 10.059, 9.275], [3.397, 1.702, 5.881], [0.566, 6.995, 12.111], [3.217, 5.222, 8.074], [0.969, 8.95, 7.948], [6.674, 5.241, 5.074], [6.713, 7.013, 22.071], [6.814, 1.678, 18.094], [0.169, 5.274, 22.445], [2.297, 4.126, 15.42], [8.242, 8.666, 17.075], [6.824, 8.819, 18.565], [2.611, 8.77, 22.492], [5.416, 8.762, 22.441], [2.93, 3.515, 20.668], [0.21, 3.526, 20.481], [6.891, 5.119, 18.615], [9.505, 8.719, 18.776], [2.612, 5.264, 22.486], [8.185, 0.016, 20.68], [6.711, 0.013, 22.068], [7.857, 8.766, 22.498], [8.421, 1.943, 16.83], [0.216, 0.017, 20.484], [4.395, 5.799, 14.769], [0.162, 1.777, 22.435], [2.935, 0.015, 20.677], [7.122, 5.624, 14.793], [5.466, 7.007, 20.483], [8.188, 7.02, 20.687], [0.333, 7.108, 18.368], [1.492, -0.34, 16.546], [8.983, 1.81, 14.854], [5.459, 3.512, 20.475], [2.605, 1.769, 22.487], [4.249, 8.758, 18.843], [5.576, -0.031, 18.298], [1.41, 1.656, 18.386], [5.806, 3.491, 18.352], [0.218, 7.031, 20.492], [9.917, 5.33, 18.83], [8.182, 3.521, 20.675], [4.05, 5.264, 20.958], [7.853, 1.766, 22.486], [9.3, 5.27, 20.971], [1.462, 3.518, 22.064], [0.302, 3.441, 18.469], [5.465, 0.009, 20.48], [6.799, 3.239, 13.413], [5.415, 5.258, 22.437], [5.886, 6.89, 18.436], [2.045, 4.138, 17.964], [8.565, 5.364, 16.229], [5.791, 4.149, 14.84], [5.41, 1.765, 22.434], [7.246, 6.94, 16.923], [1.533, 8.838, 18.7], [1.468, 7.02, 22.075], [1.462, 0.019, 22.069], [4.33, 5.36, 18.715], [4.051, 8.766, 20.963], [7.858, 5.263, 22.496], [9.295, 1.77, 20.961], [5.791, 8.211, 14.523], [0.167, 8.778, 22.456], [4.046, 1.766, 20.957], [9.377, 0.027, 16.839], [4.394, 1.781, 18.808], [9.712, 7.14, 16.695], [2.919, 8.763, 17.215], [7.149, 3.568, 16.322], [6.708, 3.514, 22.063], [0.337, -0.019, 18.324], [9.304, 8.77, 20.975], [2.936, 7.018, 20.68], [3.207, 5.257, 16.896], [9.449, 1.767, 18.774], [4.187, -0.153, 16.852], [2.954, 2.304, 10.928], [10.447, 0.144, 14.604], [1.792, 1.737, 14.487], [7.06, 7.362, 10.746], [1.972, 6.839, 17.192], [2.483, 8.568, 12.62], [9.607, 5.042, 14.585], [6.085, 6.367, 12.185], [2.972, 1.808, 16.783], [5.555, 1.742, 12.219], [9.606, 3.584, 16.882], [4.558, 7.24, 16.793], [4.666, 3.72, 16.663], [8.485, 7.633, 12.048], [8.739, 3.421, 13.676], [0.308, 5.315, 13.095], [8.211, 8.822, 14.816], [7.357, 7.112, 13.582]]}, "run_times": ["melt and quench of 2 cells with the learned potential PET-MAD, 64 runs (162 atoms): 2,331 to 4,431 s each on 4 vCPUs (AMD EPYC, Intel Xeon).", "r²SCAN relaxation, 128 runs (162 atoms): 132 to 919 s each on 16 vCPUs (AMD EPYC, Intel Xeon).", "HSE06 single point, 4 runs (162 atoms): 407 to 680 s each on 16 vCPUs (AMD EPYC, Intel Xeon)."]}